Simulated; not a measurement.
{"formula": "LaLuNi2Al4", "space_group": "Amm2", "property": "optical response and colour of a metal", "method": {"name": "r²SCAN", "program": "dft", "known_error": "In our tests on 21 metals, its reflectance near 633 nm missed the measured one by 4 percentage points in the median, but by 19 to 28 in copper, TiN and AuAl₂, and in an earlier test by 38 in VN."}, "notes": ["The spectrum is that of independent particles, without local fields or spin–orbit coupling. The free electrons' damping isn't calculated, but taken as 0.1 eV. The transitions between bands are smeared by 0.1 eV, and their lifetimes, which would smooth peaks and dips, are left out.", "A reflectance is a flat surface's at normal incidence, and the colour is that of its mirror reflection in daylight. They and ε are means over polarisations. The film is free-standing and has that mean ε, and the sunlight is AM1.5G. The sphere is far smaller than the wavelength, and a value for a range is a mean over photon energy.", "r²SCAN misplaces the f levels of La, so the transitions from or to them are unreliable.", "The lowest plasmon is taken as the first energy at which ε₁ rises through zero with an ε₂ under 2, or under 5 if that zero is sharp. The strongest peak of energy loss can lie far higher. Over 8 eV ε₁ often grazes zero, so the plasmon can be many eV wide, and another zero could have counted. Its energy hasn't been tested against measurement."], "values": {"unscreened_plasma_energy_of_free_electrons_eV": 3.59, "least_unscreened_plasma_energy_over_polarisations_eV": 2.81, "polarisation_of_plasmon_and_onset": "along b", "lowest_plasmon_eV": 14.38, "interband_onset_eV": null, "reflectance_percent": {"450 nm": 51, "550 nm": 56, "633 nm": 55, "650 nm": 55}, "permittivity_at_633_nm": {"ε1": 1.6, "ε2": 22}, "interband_ε2": {"0.5 eV": 45, "0.75 eV": 23, "1 eV": 29, "1.25 eV": 31, "1.5 eV": 27, "2 eV": 22, "3 eV": 14, "5 eV": 8.7}, "colour_CIELAB": {"L*": 79, "a*": -1, "b*": 4, "C*": 4}, "sunlight_absorbed_by_an_opaque_piece_percent": 43, "daylight_through_a_10_nm_film_percent": 22, "width_of_hyperbolic_range_eV": 0.0, "absorption_of_a_small_sphere_in_water_um2_per_um3": {"400 to 700 nm": 16, "700 to 1350 nm": 4.9}, "mean_interband_ε2_from_800_to_2500_nm": 29}, "structure": {"cell": {"a": 6.943, "b": 4.04, "c": 10.483}, "sites": [["La", "2a", 0, 0, 0], ["Lu", "2b", 0.5, 0, 0.1115], ["Ni", "2a", 0, 0, 0.276], ["Ni", "2b", 0.5, 0, 0.8408], ["Al", "4c", 0.2008, 0, 0.7203], ["Al", "4c", 0.3122, 0, 0.3872]], "relaxed_in": "r²SCAN", "starting_structure": "a calculated one from the Open Quantum Materials Database"}, "ground_state": {"method": "r²SCAN", "program": "dft", "energy_above_hull_meV_per_atom": 45, "magnetic_order": "none"}, "notes_on_the_results": {"notes": ["The free electrons' plasma energy is 3.59 eV (2.8 along a, 4.2 along b and 3.6 along c). The plasmon is given for light polarised along b, where the crystal conducts best. That polarisation's ε₁ first rises through zero at 0.89 eV, but with an ε₂ of 23 that is too damped to count as a plasmon. The lowest zero that is sharp, or has little loss, is the plasmon at 14.38 eV.", "Up to 8 eV, the mean ε₂ of the transitions between bands has a local peak of 33 at 1.2 eV. For light polarised along b, the ε₂ of the transitions between bands is already over 1 at 0.3 eV, the lowest energy that is looked at, so no onset is given. A clear window, in which it stays under 1 just above the plasmon, is looked for only where the plasmon lies under 5 eV.", "At 633 nm, by axis, ε is 4.4 + 23i along a, −3.8 + 19i along b and 4.1 + 24i along c. Depending on the polarisation, it reflects 54% along a, 57% along b and 54% along c, a contrast of 3 points.", "The absorption of a small sphere of it in water has no strong, clear peak between 0.5 and 5 eV, but rises to 61 μm² per μm³ by 5 eV. The sphere's plasmon needs ε₁ near −3.5 and a small ε₂.", "From 1.50 eV to 2.44 eV, ε₁ is negative for one polarisation and positive for another, and that is the widest of several such stretches. But to count as hyperbolic it has to be larger in size than ε₂ in both, and no such range is 0.05 eV wide. Within that stretch it comes nearest at 1.80 eV, where ε is 5.6 + 21i along a, −5.8 + 21i along b and 3.0 + 22i along c."]}, "run_times": {"this_property": ["r²SCAN single point with independent-particle optics (8 atoms, 480 k-points, 240-point k-mesh for the optics, 114 bands, k·p interpolation between the k-points): 5.4 min on 4 vCPUs (Intel Xeon)."]}}